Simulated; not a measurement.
{"formula": "SnGe3", "space_group": "P-4m2", "property": "dilute substitutional solute", "of": {"solute": "Pd"}, "method": {"name": "r²SCAN supercell, relaxed in a fixed cell and corrected for its strain", "program": "dft", "known_error": "In pure non-magnetic metals, plain r²SCAN missed 22 measured heats of solution by 0.13 eV on average and up to 0.5, 32 changes of volume by 0.6 Å³ and up to 3.8, with transition metals' the worst, and 18 bindings with a vacancy by 0.07 eV and up to 0.2, and all three heats at saturation were 0.3 to 0.7 eV too high; no compound was checked."}, "notes": ["One atom of Pd took the place of one of Ge or Sn in a supercell of 48 atoms that repeats every 11.1 Å, and the atoms were relaxed in the fixed cell. Each of three unlike sites was calculated.", "No site between the atoms was calculated. Each relaxation kept its starting symmetry, so a lower form with less would have been missed. Zero-point motion and the entropy of vibrations are left out.", "An element's sites are numbered in the order in which the structure lists them.", "The values leave out spin–orbit coupling.", "The remaining notes are on the crystal's structure and ground state.", "r²SCAN puts grey tin, the reference for Sn, about 0.1 eV per atom too far below white tin, the metal (against the real difference in Mehl et al., arXiv:2010.07168). So a metal's formation energy can be about 0.1 eV too high for each Sn atom, as our fit to measured intermetallics also finds, with a wide scatter. That changes its energy above the hull only where elemental Sn is a competing phase."], "caution": "Some of these results are doubtful; see the notes after them.", "values": {"replaces": "Ge", "site": ["Ge", "2g", 0, 0.5, 0.2675], "heat_of_solution_from_its_element_eV": 0.3, "chemical_potential_of_the_replaced_atom_for_that_heat_from_its_element_eV": 0.0, "heat_of_solution_at_saturation_eV": 1.31, "change_of_volume_Å3_per_solute_atom": -6.0}, "structure": {"cell": {"a": 4.17, "c": 5.929}, "sites": [["Sn", "1a", 0, 0, 0], ["Ge", "1c", 0.5, 0.5, 0.5], ["Ge", "2g", 0, 0.5, 0.2675]], "relaxed_in": "r²SCAN", "starting_structure": "an ordered model of a disordered alloy, made by putting other elements into a structure from the Materials Project or the Crystallography Open Database and relaxing it with the learned potential PET-OMat"}, "ground_state": {"method": "r²SCAN", "program": "dft", "energy_above_hull_meV_per_atom": 48, "magnetic_order": "none"}, "notes_on_the_results": {"notes": ["Its heat of solution on Ge2 is 0.30 eV, counted from fcc Pd (space group Fm-3m, ferromagnetic in r²SCAN, unlike the real metal; the moments lower it by about 10 meV per atom). That is for the growth of the host that favours the solute most, with a chemical potential, counted from the element at 0 K, of 0.00 eV for Ge, in equilibrium with elemental Sn. It would be 0.38 eV on Sn and 0.51 eV on Ge1, in the growth that favours each. At saturation the heat on Ge2 is 1.31 eV, with chemical potentials, counted from the elements at 0 K, of −1.01 eV for Pd and 0.00 eV for Ge, in equilibrium with elemental Ge and solid PdSn₂ (structure by analogy). That heat depends on how stable solid PdSn₂ really is, for which only a predicted structure was used. The higher that is, the less dissolves. The host lies 48 meV per atom above its competing phases, which set the chemical potentials. Its own atoms' are on average that much higher, and one element's may be several times that, which would shift the heats.", "Relaxing moves the nearest atoms: 2 Ge by 0.05 Å outwards on average; 2 Sn by 0.22 Å inwards on average. By the cell's stress and the host's bulk modulus, each atom of Pd would shrink the crystal by 6.0 Å³, or 23% of a mean atom's volume. The Pd has next to no moment.", "Only the neutral solute was calculated. The host's bands only touch or overlap slightly, so the real crystal may have a gap, and a charged solute may then cost less.", "The remaining notes are on the crystal's structure and ground state.", "The ground state's bands, in r²SCAN, touch or overlap only slightly, and that functional can close a real gap."]}, "run_times": {"this_property": ["Choice of a supercell: 2 s on 16 vCPUs (AMD EPYC).", "r²SCAN single point (4 atoms, 1,680 k-points): 70 s on 4 vCPUs (AMD EPYC).", "r²SCAN single point, 8 runs: from 23 s (4 atoms, 1,680 k-points) to 6.8 min (48 atoms, 140 k-points) on 16 vCPUs (AMD EPYC), summing to 19 min.", "r²SCAN relaxation in a fixed cell, 6 runs (48 atoms, 12 k-points): from 39 s (4 steps) to 2.3 min (6 steps) on 16 vCPUs, summing to 7.1 min.", "Together these used 7.1 vCPU-hours.", "Its runs, timed or not, include those on the perfect crystal, but not any shared ones behind its elements' energies and its competing phases."]}}